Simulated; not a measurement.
{"material": "amorphous SiO₂/largely crystalline HfO₂ with an oxide layer of 50% Tl and 50% Y", "family": "dipole layers between amorphous silica and largely crystalline hafnia", "design": {"dopant": "Y", "codopant": "Tl", "share": 50}, "added_cations_1e14_per_cm2": {"Tl": 3.63, "Y": 3.63}, "method": "Learned potentials made this structure. NEP89 quenched the two films, and PET-MAD relaxed them, and then, with every mass set to 25 u, melted the middle of the stack at 5000 K, held it at 3200 K for 4.5 ps, cooled it to 1400 K in 9 ps and then to 100 K, and relaxed it. r²SCAN at 500 eV (PAW, Γ point, dipole correction) then relaxed it for up to 12 steps, towards 0.12 eV/Å. Atoms tagged 0 stayed where the potentials put them, and those tagged 2 moved as one body. The undoped stacks' and crystalline oxides' values were calculated beforehand in the DFT code, with the same PAW files. A threshold shift is the vacuum step of a blank, which is the same stack with a layer of HfO₂, less this stack's.", "check_against_measurements": "This method missed its check: for six elements, differences between mean shifts were 0.32 V off, where 0.25 was allowed and predicting no change gives 0.44. That supports a large change's direction, and not its size. The other quantities are unchecked. No measured shift was compared for Tl. Measured with Y alone, in other stacks: −0.14 V for 0.1 nm of its oxide, and −0.22 V for 0.7 nm (Zheng et al., IEEE Transactions on Electron Devices, 2022).", "limits": "There is no silicon channel, gate metal or fixed charge, and the layer was put at the interface by hand. The potentials have no explicit long-range electrostatics. PET-MAD's energies favour large dipoles more than r²SCAN's do, so it probably exaggerates differences between layers. The slab's free faces can set its gap. The melt's height is fixed by an assumed volume for each oxide, which the added thickness mostly repeats.", "note": "This is one small glass. Its step scatters from glass to glass by 0.6 to 1.2 V, depending on the layer, so only the mean of many is a prediction. A state's shares are as the DFT code divides it among the atoms, and another division would give other shares.", "zero_of_the_shifts": "The blank only adds HfO₂ to HfO₂, which should shift nothing, yet its vacuum step lies 0.26 ± 0.05 V from that of the stack with no layer, for an unknown cause. So the zero of these shifts is unsure by about that much, and those from the blank were mostly more negative than the measured ones.", "threshold_shift_of_all_cells_V": {"mean": -0.823, "standard_error": 0.08, "cells": 124, "mean_from_the_stack_with_no_layer": -0.56}, "r2SCAN": {"vacuum_step_hafnia_less_silica_eV": 0.105, "slab_gap_eV": 3.097, "highest_filled_state_shares": {"O": 0.61, "Si": 0.0, "Hf": 0.02, "Tl": 0.34, "Y": 0.02}, "lowest_empty_state_shares": {"O": 0.42, "Si": 0.04, "Hf": 0.06, "Tl": 0.46, "Y": 0.02}, "threshold_shift_V": -1.781, "largest_force_left_eV_per_angstrom": 0.398, "dopants": {"Tl": {"effective_coordination_number": 3.06, "oxygen_bond_angstrom": 2.555, "share_of_its_oxygens_on_Si": 0.1, "share_of_its_oxygens_on_Hf": 0.8}, "Y": {"effective_coordination_number": 4.93, "oxygen_bond_angstrom": 2.252, "share_of_its_oxygens_on_Si": 0.2, "share_of_its_oxygens_on_Hf": 0.67}}, "Si_O_Si_bridges": 47, "oxygens_on_one_Si": 2, "O_O_bonds": 0}, "structure_from_the_learned_potentials": {"cell_angstrom": [10.5, 10.5, 29.0], "elements": "O O O O Si O O Si Si Si O O Si O O O O Si Si O O O O O Si Si O Si O O O O O Si Si Si O Si Si Si Si O O O O O O Si O O O O O O O O O O Si Si Si O O Si O O Si O O O Si O O O Hf O O Hf O O O Hf O O Hf O Hf Hf O O O O Hf Hf Hf O O O Hf Hf O O O O O O O Hf Hf Hf Hf O O Hf Hf O O O O Hf O O Hf Hf O Hf O Hf O O O Hf O O O O O O Hf O O O O O Tl Y O Tl O O O O Tl Tl Y O O O Y Y", "tags": "0100101111100111011011101001101010000000011100100110101000010000011011102121121212222122211211122112222222111111122211111211211212121212222212111111111111111111", "positions_angstrom": [[6.782, 2.084, 7.351], [9.548, 8.277, 10.573], [2.41, 1.189, 8.148], [6.141, 0.869, 5.111], [1.217, 6.036, 12.088], [6.708, 7.78, 6.38], [5.361, 7.324, 12.171], [10.5, 2.026, 10.693], [10.189, 5.002, 9.623], [6.586, 8.333, 11.723], [2.712, 2.973, 12.145], [4.824, 8.987, 5.232], [7.979, 6.825, 6.798], [5.116, 2.029, 11.845], [4.551, 6.092, 9.923], [0.862, 5.652, 10.553], [10.348, 5.186, 8.033], [2.446, 0.407, 9.569], [8.488, 7.368, 9.722], [9.706, 1.882, 7.754], [1.396, 1.258, 10.43], [7.966, 8.237, 12.632], [8.812, 5.79, 10.048], [5.014, 4.557, 7.548], [5.267, 0.649, 10.969], [10.426, 5.354, 6.418], [1.465, 5.712, 5.966], [1.342, 3.089, 13.029], [2.089, 9.367, 9.213], [2.702, 5.34, 8.244], [10.212, 3.429, 9.944], [10.083, 3.88, 5.861], [0.051, 2.406, 12.264], [9.359, 0.531, 8.588], [7.016, 2.098, 5.738], [4.957, 0.007, 5.839], [5.346, 5.989, 5.29], [6.513, 0.741, 8.208], [1.21, 9.049, 7.872], [5.143, 7.518, 5.899], [9.977, 2.309, 6.207], [7.012, 7.843, 10.232], [10.211, 9.757, 12.85], [0.162, 7.155, 12.666], [9.336, 6.486, 5.922], [7.905, 10.429, 8.227], [3.8, 0.278, 10.431], [2.366, 6.455, 7.116], [0.948, 1.643, 5.872], [5.975, 9.88, 11.741], [6.154, 1.098, 9.715], [7.331, 5.355, 6.987], [9.348, 6.314, 16.522], [8.602, 1.874, 5.398], [4.025, 3.577, 9.862], [1.222, 7.476, 7.662], [6.362, 3.542, 5.338], [3.753, 7.246, 6.762], [2.174, 0.802, 6.552], [4.341, 6.204, 11.549], [5.979, 4.816, 6.268], [10.334, 9.829, 8.147], [5.356, 10.391, 7.437], [4.13, 4.898, 8.864], [1.809, 9.721, 6.524], [2.8, 6.526, 12.027], [4.142, 3.306, 11.484], [3.577, 0.885, 5.732], [9.38, 0.978, 10.153], [4.71, 4.703, 12.134], [9.634, 8.42, 12.226], [8.545, 7.534, 8.117], [7.643, 5.594, 22.062], [7.627, 4.545, 18.098], [2.391, 6.714, 22.359], [2.428, 6.999, 20.223], [5.908, 6.397, 16.466], [9.393, 1.462, 22.36], [9.335, 9.561, 19.953], [7.641, 8.121, 21.87], [5.996, 9.096, 15.498], [4.141, 4.13, 23.459], [4.133, 2.873, 21.876], [5.892, 8.086, 23.822], [2.391, 1.465, 22.36], [5.891, 9.543, 20.015], [5.893, 6.712, 22.354], [4.141, 9.379, 23.457], [2.394, 5.28, 23.889], [2.375, 9.518, 19.684], [9.475, 1.015, 16.285], [0.638, 8.12, 21.873], [7.653, 8.444, 19.815], [2.337, 0.207, 18.024], [4.068, 3.034, 19.696], [5.895, 5.278, 23.882], [0.64, 2.871, 21.878], [4.315, 9.594, 17.982], [5.865, 0.476, 18.578], [5.892, 1.463, 22.359], [9.392, 2.835, 23.83], [2.389, 8.087, 23.828], [5.892, 0.027, 23.885], [2.393, 0.029, 23.886], [4.141, 0.348, 22.067], [7.641, 2.87, 21.875], [5.861, 4.186, 19.898], [9.386, 5.719, 18.519], [7.64, 3.128, 19.704], [0.713, 3.03, 19.707], [4.136, 8.392, 19.805], [7.604, 9.696, 18.009], [9.423, 1.711, 20.045], [0.641, 9.376, 23.457], [7.642, 9.375, 23.456], [9.392, 0.025, 23.887], [4.107, 4.512, 18.085], [2.159, 9.743, 16.147], [5.862, 6.979, 20.218], [9.363, 0.526, 18.262], [9.393, 6.999, 20.216], [7.642, 0.346, 22.068], [2.41, 5.733, 18.529], [5.876, 5.738, 18.507], [9.391, 8.084, 23.825], [0.557, 8.457, 19.797], [0.685, 4.517, 18.155], [7.643, 4.129, 23.455], [5.832, 1.685, 20.21], [9.391, 5.278, 23.884], [2.403, 1.747, 20.234], [0.642, 4.127, 23.462], [0.834, 1.664, 18.149], [5.891, 2.838, 23.827], [0.659, 7.016, 18.388], [0.642, 0.344, 22.067], [0.644, 5.593, 22.068], [2.39, 2.837, 23.832], [9.394, 6.712, 22.355], [4.133, 8.123, 21.873], [9.391, 4.2, 19.921], [4.141, 5.596, 22.068], [7.493, 1.731, 18.223], [7.634, 7.068, 18.373], [7.267, 4.562, 15.539], [7.735, 8.034, 16.325], [9.586, 8.885, 15.438], [7.071, 0.45, 14.536], [1.104, 4.732, 13.096], [1.4, 2.286, 14.415], [2.505, 6.473, 16.388], [4.107, 1.6, 18.17], [10.249, 3.415, 15.981], [3.661, 4.39, 15.557], [0.29, 0.138, 14.818], [4.153, 7.048, 18.333], [2.413, 4.252, 19.961], [0.423, 9.604, 18.028], [0.615, 7.679, 16.32], [4.265, 8.088, 16.324]]}, "structure_after_r2SCAN": {"cell_angstrom": [10.5, 10.5, 29.0], "elements": "O O O O Si O O Si Si Si O O Si O O O O Si Si O O O O O Si Si O Si O O O O O Si Si Si O Si Si Si Si O O O O O O Si O O O O O O O O O O Si Si Si O O Si O O Si O O O Si O O O Hf O O Hf O O O Hf O O Hf O Hf Hf O O O O Hf Hf Hf O O O Hf Hf O O O O O O O Hf Hf Hf Hf O O Hf Hf O O O O Hf O O Hf Hf O Hf O Hf O O O Hf O O O O O O Hf O O O O O Tl Y O Tl O O O O Tl Tl Y O O O Y Y", "tags": "0100101111100111011011101001101010000000011100100110101000010000011011102121121212222122211211122112222222111111122211111211211212121212222212111111111111111111", "positions_angstrom": [[6.782, 2.084, 7.351], [9.541, 8.257, 10.515], [2.41, 1.189, 8.148], [6.141, 0.869, 5.111], [1.216, 6.136, 12.008], [6.708, 7.78, 6.38], [5.362, 7.367, 12.126], [10.485, 2.039, 10.688], [10.161, 5.02, 9.617], [6.573, 8.394, 11.687], [2.648, 3.073, 12.028], [4.824, 8.987, 5.232], [7.979, 6.825, 6.798], [5.068, 2.067, 11.826], [4.559, 6.122, 9.875], [0.817, 5.763, 10.493], [10.348, 5.186, 8.033], [2.429, 0.408, 9.572], [8.457, 7.354, 9.713], [9.706, 1.882, 7.754], [1.364, 1.251, 10.415], [7.97, 8.295, 12.576], [8.759, 5.771, 10.03], [5.014, 4.557, 7.548], [5.245, 0.693, 10.952], [10.426, 5.354, 6.418], [1.465, 5.712, 5.966], [1.326, 3.2, 12.979], [2.093, 9.365, 9.205], [2.702, 5.34, 8.244], [10.235, 3.453, 9.933], [10.083, 3.88, 5.861], [0.032, 2.477, 12.241], [9.359, 0.531, 8.588], [7.016, 2.098, 5.738], [4.957, 0.007, 5.839], [5.346, 5.989, 5.29], [6.513, 0.741, 8.208], [1.21, 9.049, 7.872], [5.143, 7.518, 5.899], [9.977, 2.309, 6.207], [6.994, 7.864, 10.204], [10.257, 9.908, 12.561], [0.174, 7.262, 12.669], [9.336, 6.486, 5.922], [7.905, 10.429, 8.227], [3.783, 0.299, 10.423], [2.366, 6.455, 7.116], [0.948, 1.643, 5.872], [5.975, 9.925, 11.672], [6.126, 1.147, 9.692], [7.331, 5.355, 6.987], [8.836, 6.392, 15.8], [8.602, 1.874, 5.398], [4.032, 3.58, 9.827], [1.222, 7.476, 7.662], [6.362, 3.542, 5.338], [3.753, 7.246, 6.762], [2.174, 0.802, 6.552], [4.345, 6.253, 11.498], [5.979, 4.816, 6.268], [10.334, 9.829, 8.147], [5.356, 10.391, 7.437], [4.13, 4.898, 8.864], [1.809, 9.721, 6.524], [2.798, 6.608, 11.948], [4.12, 3.349, 11.452], [3.577, 0.885, 5.732], [9.35, 1.012, 10.14], [4.696, 4.752, 12.07], [9.622, 8.536, 12.138], [8.545, 7.534, 8.117], [7.33, 6.01, 21.409], [7.277, 4.955, 17.516], [2.078, 7.129, 21.706], [2.046, 7.416, 19.535], [5.605, 6.797, 15.846], [9.08, 1.877, 21.707], [9.025, 9.943, 19.307], [7.328, 8.536, 21.217], [5.7, 9.514, 14.935], [3.828, 4.545, 22.806], [3.82, 3.289, 21.223], [5.578, 8.502, 23.169], [2.078, 1.88, 21.707], [5.61, 9.985, 19.44], [5.58, 7.128, 21.701], [3.827, 9.794, 22.804], [2.081, 5.695, 23.236], [2.116, 9.927, 19.145], [9.09, 1.204, 15.713], [0.325, 8.535, 21.22], [7.338, 8.852, 19.177], [2.102, 0.721, 17.586], [3.787, 3.503, 19.063], [5.581, 5.694, 23.229], [0.326, 3.286, 21.224], [4.042, 10.084, 17.455], [5.58, 0.9, 17.992], [5.579, 1.878, 21.706], [9.079, 3.25, 23.177], [2.076, 8.502, 23.175], [5.578, 0.442, 23.232], [2.079, 0.444, 23.233], [3.828, 0.763, 21.413], [7.328, 3.286, 21.221], [5.538, 4.636, 19.3], [9.043, 6.114, 17.902], [7.298, 3.552, 19.083], [0.386, 3.497, 19.058], [3.86, 8.837, 19.183], [7.269, 10.12, 17.409], [9.102, 2.131, 19.451], [0.328, 9.791, 22.804], [7.329, 9.79, 22.802], [9.079, 0.44, 23.234], [3.814, 4.968, 17.49], [2.087, 10.155, 15.685], [5.57, 7.409, 19.555], [9.045, 0.901, 17.749], [9.117, 7.398, 19.556], [7.329, 0.761, 21.415], [2.085, 6.191, 17.857], [5.565, 6.177, 17.858], [9.078, 8.499, 23.172], [0.286, 8.845, 19.079], [0.346, 5.009, 17.518], [7.33, 4.544, 22.802], [5.547, 2.134, 19.579], [9.077, 5.693, 23.231], [2.085, 2.122, 19.503], [0.329, 4.542, 22.808], [0.476, 2.228, 17.47], [5.577, 3.253, 23.174], [0.283, 7.508, 17.531], [0.329, 0.759, 21.414], [0.33, 6.008, 21.415], [2.077, 3.253, 23.179], [9.08, 7.127, 21.702], [3.82, 8.538, 21.219], [9.071, 4.619, 19.286], [3.827, 6.012, 21.414], [7.2, 2.169, 17.588], [7.356, 7.495, 17.714], [7.068, 4.978, 14.859], [7.408, 8.419, 15.686], [9.472, 8.964, 15.012], [6.736, 1.205, 14.552], [1.061, 4.848, 13.006], [1.397, 2.445, 14.361], [2.283, 6.741, 15.738], [3.871, 2.097, 17.546], [9.949, 3.554, 15.492], [3.631, 4.748, 15.068], [0.192, 0.25, 14.634], [3.825, 7.516, 17.694], [2.095, 4.672, 19.291], [0.228, 10.237, 17.558], [0.186, 7.277, 15.252], [3.87, 8.627, 15.732]]}, "run_times": ["melt and quench of 2 cells with the learned potential PET-MAD, 64 runs (160 atoms): 2,143 to 5,660 s each on 4 vCPUs (AMD EPYC, Intel Xeon).", "r²SCAN relaxation, 124 runs (160 atoms): 97 to 1,588 s each on 16 vCPUs (AMD EPYC, Intel Xeon).", "HSE06 single point, 4 runs (160 atoms): 531 to 1,010 s each on 16 vCPUs (AMD EPYC, Intel Xeon)."]}